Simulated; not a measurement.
{"formula": "InPuVCl6", "space_group": "P-31c", "property": "altermagnetism and spin splitting", "method": {"name": "r²SCAN+U (U = 1 eV on Pu and 1 eV on V)", "program": "dft", "known_error": "Its classing of a given order agreed with a second analysis for all 137 antiferromagnets in our tests, so it is as sure as the calculated order and structure."}, "notes": ["These values belong to the calculated collinear order, which may well not be the real one, and another order would have others.", "The values leave out spin–orbit coupling.", "The remaining notes are on the crystal's structure and ground state.", "The moments on plutonium are the spins alone, without the orbital moment, which opposes the spin and is usually as large or larger. The real moments on plutonium, and their order, may be quite different, or they may vanish. With five 5f electrons plutonium's real moment is about 1 μB at most, and with six it is zero, so a larger spin here doesn't mean a larger real moment.", "In our tests on five chlorides and bromides, the gap in r²SCAN with a U was up to 1.5 eV too narrow.", "r²SCAN+U can choose the wrong magnetic order, or give one to a crystal that really has none."], "caution": "The crystal's structure or ground state is in some doubt; see the notes after the results.", "structure": {"cell": {"a": 6.815, "c": 13.831}, "sites": [["In", "2b", 0, 0, 0], ["Pu", "2c", "1/3", "2/3", 0.25], ["V", "2d", "2/3", "1/3", 0.25], ["Cl", "12i", 0.0254, 0.3767, 0.6438]], "relaxed_in": "r²SCAN+U (U = 1 eV on Pu and 1 eV on V)", "starting_structure": "a calculated one from the Alexandria database"}, "values": {"is_altermagnet": false, "largest_spin_moment_within_a_sphere_μB": 4.72}, "ground_state": {"method": "r²SCAN+U", "program": "dft", "energy_above_hull_meV_per_atom": 39, "magnetic_order": "antiferromagnetic"}, "notes_on_the_results": {"notes": ["In the calculated order, spins are opposed in 2/3 of the Pu–V pairs at 3.93 Å. The real crystal's pattern can be another.", "It isn't an altermagnet, since a translation takes one spin's atoms to the other's, which makes the two spins' bands the same at every k-point. None of the orders that were searched is one.", "The remaining notes are on the crystal's structure and ground state.", "An order of the f orbitals strains the crystal by up to 0.2% and shifts atoms by up to 0.02 Å, which is averaged out in the structure that is given.", "The ground state's band edges weren't searched for again with spin–orbit coupling, so its gap with that may be too wide."]}}